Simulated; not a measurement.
{"material": "amorphous Hf₈₉Al₁₁ oxynitride with 7% N", "nominal_atomic_percent": {"Al": 3.82, "Hf": 30.91, "N": 4.57, "O": 60.7}, "how_its_cells_were_made": "The learned potential PET-MAD-S 1.6 cooled 6 melts of about 99 atoms (starting temperature 4400 to 4500 K) at 96 to 290 K/ps, with its pressure corrected to DFT's, to 45% of their starting temperature, and then to 300 K in a few ps. VASP, in r²SCAN+rVV10 without spin, then relaxed each glass's atoms and volume at 0 K. Springs kept the hot anions from pairing. So fast a quench leaves more disorder than a real glass has, and the composition may really crystallise or unmix.", "cell": "Number 4 of 6. One cell's values scatter about the glass's.", "atoms_in_the_cell": {"Al": 4, "Hf": 30, "N": 4, "O": 60}, "structure": {"method": "A learned potential's quench, last relaxed in r²SCAN+rVV10 by our DFT code.", "cubic_cell_side_angstrom": 10.585, "positions_angstrom": {"Al": [[4.83, 10.32, 4.42], [4.22, 5.72, 8.94], [9.36, 3.65, 3.81], [6.31, 7.23, 10.57]], "Hf": [[5.82, 8.89, 7.81], [1.55, 2.88, 5.71], [3.8, 0.84, 7.38], [3.64, 8.56, 2.39], [7.7, 6.22, 6.14], [8.23, 0.94, 8.91], [8.93, 1.51, 1.65], [6.81, 5.72, 2.96], [6.48, 9.95, 1.16], [9.96, 7.83, 2.21], [0.66, 2.36, 9.13], [7.28, 1.91, 5.21], [5.8, 3.57, 7.7], [9.04, 7.85, 9.19], [0.86, 10.16, 0.58], [0.86, 5.91, 7.62], [9.18, 3.75, 7.31], [4.08, 6.35, 5.63], [7.69, 9.22, 3.97], [9.11, 4.81, 0.29], [0.46, 10.16, 7.66], [4.33, 2.95, 4.12], [3.79, 1.16, 10.46], [1.08, 10.41, 3.97], [1.61, 5.79, 0.21], [10.4, 7.78, 5.53], [1.52, 2.84, 1.79], [5.13, 4.28, 0.83], [1.75, 5.6, 3.83], [3.27, 8.43, 9.86]], "N": [[5.7, 9.19, 3.22], [0.81, 3.82, 7.49], [9.66, 5.77, 6.54], [1.92, 1.05, 8.05]], "O": [[5.69, 4.55, 9.48], [5.51, 1.33, 4.05], [3.43, 2.11, 5.89], [1.05, 9.42, 5.84], [2.57, 7.42, 0.93], [0.93, 3.88, 10.52], [8.16, 2.27, 3.37], [4.95, 8.57, 0.74], [9.93, 1.47, 7.78], [1.79, 1.51, 0.19], [2.49, 6.63, 8.88], [2.08, 4.82, 2.05], [8.31, 5.08, 4.07], [9.92, 9.22, 3.95], [9.14, 3.38, 9.4], [3.14, 10.02, 3.83], [7.43, 2.28, 7.43], [9.21, 9.79, 8.55], [4.35, 5.08, 7.3], [3.36, 7.0, 3.7], [10.54, 7.97, 7.61], [7.61, 0.01, 5.35], [0.21, 6.82, 3.81], [0.32, 0.92, 2.29], [9.95, 3.37, 1.95], [4.2, 9.95, 8.88], [5.99, 6.24, 4.83], [9.02, 2.99, 5.5], [8.2, 10.28, 2.29], [3.08, 4.48, 4.94], [7.53, 1.12, 0.25], [9.97, 8.66, 0.36], [5.79, 3.31, 5.65], [5.66, 6.23, 1.3], [7.42, 7.62, 7.7], [3.54, 5.11, 10.46], [3.7, 2.83, 1.03], [8.39, 7.91, 5.34], [5.07, 7.28, 9.22], [7.98, 7.48, 2.59], [10.45, 6.11, 9.46], [1.18, 9.03, 2.3], [10.03, 1.0, 10.39], [0.6, 1.3, 5.2], [1.8, 6.54, 5.9], [1.45, 9.34, 9.33], [6.66, 10.58, 8.26], [10.38, 6.06, 1.37], [5.19, 0.78, 1.09], [2.94, 9.98, 0.74], [7.22, 8.75, 10.24], [4.62, 2.11, 8.7], [7.38, 4.8, 7.47], [4.92, 10.22, 6.18], [2.53, 2.27, 3.43], [0.53, 3.99, 4.25], [7.93, 6.36, 10.22], [4.45, 7.83, 6.73], [5.29, 4.25, 2.93], [7.44, 4.35, 1.35]]}}, "density": {"method": "The volume that VASP's r²SCAN+rVV10 gave after the learned potential's quench.", "known_error": "It was 4% from the measured density (root mean square) in 45 oxide glasses and dense films.", "g_per_cm3": 9.07}, "thermal_conductivity": {"method": "Calculated by the harmonic theory of Allen and Feldman, in r²SCAN+rVV10 without spin, by our plane-wave PAW DFT code. That relaxed the cell's atoms again at its volume, to 0.003 eV/Å, and found its force constants by perturbation theory, at 500 eV and Γ. They were interpolated to 4×4×4 wavevectors, with the long-ranged forces of the Born charges. A mode's diffusivity sums its couplings to the others by the heat flux, and we gave that sum's delta function a Gaussian's standard deviation of 1.2 meV, which is four spacings of the lower half of the modes. The modes have Bose–Einstein statistics, and the structure is frozen at every temperature. Anharmonicity, the long free paths of sound waves, any electrons' heat and a film's interfaces are left out.", "known_error": "It usually reads low, and it failed its check on films. For about 55 bulk oxide glasses at room temperature, it gave a median 0.8 of the measured value, and 0.65 to 1.1 for eight in ten. About a quarter of those were measured as diffusivities, which we multiplied by our own heat capacities. For 19 oxide and nitride films the median was 0.8 too, but that range was 0.5 to 1.6, and it predicted the changes between one laboratory's films no better than assuming none. In–Zn and In–Ga–Zn oxides read 0.45 to 0.75, and no oxide of Hf or Zr could be checked. Other temperatures are nearly unchecked, and the cold values can be much lower still, as Si₃N₄'s was at 100 K.", "at_300_k_w_per_m_k": 0.848, "along_x_y_and_z_at_300_k_w_per_m_k": [0.828, 0.851, 0.863], "by_temperature_w_per_m_k": {"100 K": 0.407, "150 K": 0.564, "200 K": 0.688, "250 K": 0.78, "300 K": 0.848, "400 K": 0.933, "500 K": 0.982, "600 K": 1.01}}, "dielectric_response": {"method": "Perturbation theory in r²SCAN+rVV10 by our DFT code, on a shifted 2×2×2 mesh, with the ions' part from the harmonic modes at Γ. One soft mode can dominate that part in a cell.", "known_error": "These weren't themselves checked against measurements. In 356 oxide cells both constants were a median 2% above those of a method in VASP, whose static constant erred by about 25% against measured oxides. That one was 1.6 to 1.8 times too high for five of nine films with much La or Zr, and only 0.4 to 0.6 of the four highest measured constants, those of Nb₂O₅, SrTa₂O₆, LaLuO₃ and a bismuth borate.", "electronic_dielectric_constant": 4.49, "static_dielectric_constant": 20.4, "mean_born_charges_e": {"Al": 2.97, "Hf": 5.01, "N": -3.06, "O": -2.5}}, "notes_on_the_results": {"remarks": ["1 of the 6 melts showed Bragg peaks at first, and ended amorphous only when cooled again, faster."]}, "run_times": ["r²SCAN+rVV10 relaxation, perturbation theory with a field and Allen–Feldman sums in our DFT code (98 atoms): 730 s on 16 vCPUs (AMD EPYC)."]}